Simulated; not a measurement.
{"material": "amorphous La₀.₈Sc₀.₂O₁.₅ on monolayer MoS₂", "family": "amorphous insulators on monolayer channels", "design": {"channel": "MoS2", "host": "La", "guest": "Sc", "share": 0.2, "nitrogen": 0}, "what": "one cell of amorphous La₀.₈Sc₀.₂O₁.₅", "formula": "La32Sc8O60", "method": "Quenched from the melt with the learned potential PET-MAD, which also gave the vibrations, and relaxed with its cell in r²SCAN (our DFT code). The gap with vibrations is from one snapshot, so its difference from the gap at rest is noisy. A gap is at Γ. It passes over one filled level for every 20 anions, and up to as many empty ones that are spread over fewer than ten atoms. The optical permittivity is from r²SCAN in VASP.", "check_against_measurements": {"summary": "This method failed its check, against 20 barriers for holes by photoemission on MoS₂ and WS₂ of one or more layers. A change of insulator was 1.31 eV off (root mean square), where 0.5 was allowed and predicting no change gives 1.28. The values were 1.0 eV off, and the worst, one each of TiO₂ and ZnO, 2.5 eV. Three changes of channel on silica were 0.95 eV off, against 0.57. Six conduction edges by internal photoemission were from 0.4 eV too low to 1.4 eV too high. These figures are from before hydrogen was tethered to the anions in the melt. The channel's gap, which the barrier for electrons subtracts, is unchecked, as are the density, the permittivity and the bonds.", "properties": {}}, "caveats": ["By our own rule, a cell is partly crystallised if its cations' strongest Bragg peak is over half a perfect crystal's. Glassy ones have 0.15 to 0.4 of it, and some lie between.", "The hybrid's gaps of these glasses can miss those of real films by about 2 eV either way. Silica's is 9.9 eV against a measured 8.9 (Afanas'ev and Stesmans, 2000)."], "quench_ps": 14.1, "partly_crystallised": true, "density_g_cm3": 5.463, "optical_permittivity_zz": 4.078, "gap_ev": {"r2scan": 3.687, "hse06": 4.658, "dielectric_dependent_pbe0": 5.355, "dielectric_dependent_pbe0_with_vibrations": 5.003}, "cations": {"La": {"anions_around": 6.281, "median_bond_angstrom": 2.47}, "Sc": {"anions_around": 4.75, "median_bond_angstrom": 2.042}}, "largest_force_left_ev_angstrom": 0.02, "structure_from_learned_potential": {"lattice_angstrom": [[12.059, 0.0, 0.0], [0.0, 12.059, 0.0], [0.0, 0.0, 12.059]], "sites_fractional": [["O", 0.3533, 0.8246, 0.8803], ["La", 0.0405, 0.4378, 0.753], ["La", 0.3166, 0.7882, 0.0751], ["O", 0.7353, 0.1923, 0.2247], ["La", 0.2787, 0.091, 0.2417], ["O", 0.8195, 0.7471, 0.7066], ["Sc", 0.5581, 0.9437, 0.5786], ["La", 0.773, 0.2583, 0.5813], ["O", 0.016, 0.2695, 0.8525], ["Sc", 0.7404, 0.1728, 0.0574], ["La", 0.5095, 0.4567, 0.4912], ["O", 0.9057, 0.4182, 0.5803], ["O", 0.7434, 0.2371, 0.8975], ["O", 0.3153, 0.5987, 0.7398], ["O", 0.7185, 0.7959, 0.9359], ["La", 0.3171, 0.2873, 0.7232], ["O", 0.1955, 0.6639, 0.964], ["O", 0.118, 0.0627, 0.9385], ["La", 0.2616, 0.9923, 0.5432], ["O", 0.5301, 0.3983, 0.0698], ["O", 0.5943, 0.8804, 0.7199], ["La", 0.7447, 0.0438, 0.3515], ["O", 0.344, 0.5647, 0.463], ["O", 0.0521, 0.9392, 0.5323], ["O", 0.421, 0.8749, 0.512], ["O", 0.2065, 0.3907, 0.8611], ["O", 0.4543, 0.4248, 0.3046], ["O", 0.8648, 0.4608, 0.8449], ["O", 0.8668, 0.9083, 0.2635], ["La", 0.1572, 0.2449, 0.9906], ["La", 0.0903, 0.5984, 0.1164], ["La", 0.4948, 0.5658, 0.1733], ["O", 0.6527, 0.0916, 0.5422], ["O", 0.4642, 0.1165, 0.3545], ["O", 0.4372, 0.0703, 0.6313], ["O", 0.3388, 0.1752, 0.8981], ["La", 0.4687, 0.895, 0.3272], ["O", 0.1582, 0.7632, 0.1828], ["La", 0.5535, 0.2718, 0.2482], ["Sc", 0.8825, 0.3181, 0.9366], ["O", 0.1909, 0.1582, 0.6556], ["O", 0.891, 0.6525, 0.0757], ["O", 0.2969, 0.5293, 0.1277], ["La", 0.3318, 0.5183, 0.9305], ["La", 0.7599, 0.8179, 0.1219], ["O", 0.6234, 0.9242, 0.2047], ["Sc", 0.2495, 0.5547, 0.5918], ["La", 0.8547, 0.6618, 0.874], ["La", 0.0392, 0.9802, 0.3468], ["O", 0.9263, 0.1684, 0.6406], ["La", 0.0698, 0.2322, 0.5153], ["La", 0.6394, 0.4087, 0.8669], ["O", 0.6147, 0.2934, 0.4356], ["La", 0.9799, 0.777, 0.6139], ["O", 0.2086, 0.9286, 0.7251], ["O", 0.7543, 0.0108, 0.0315], ["La", 0.98, 0.0055, 0.0425], ["Sc", 0.5478, 0.0012, 0.0744], ["O", 0.1668, 0.4104, 0.6032], ["O", 0.3972, 0.9654, 0.1368], ["O", 0.9175, 0.1377, 0.3829], ["O", 0.4176, 0.3068, 0.5641], ["La", 0.244, 0.7157, 0.3621], ["La", 0.0476, 0.0666, 0.756], ["O", 0.1837, 0.1217, 0.41], ["O", 0.562, 0.1662, 0.0657], ["La", 0.2451, 0.403, 0.2618], ["O", 0.646, 0.8825, 0.4386], ["La", 0.0057, 0.5168, 0.4351], ["La", 0.544, 0.7439, 0.8501], ["Sc", 0.8065, 0.5315, 0.155], ["La", 0.2, 0.7476, 0.7915], ["La", 0.7303, 0.7189, 0.3925], ["La", 0.7349, 0.9618, 0.8362], ["O", 0.9153, 0.1876, 0.054], ["O", 0.2553, 0.9182, 0.3487], ["O", 0.0949, 0.0819, 0.1831], ["O", 0.6887, 0.6429, 0.2091], ["La", 0.3782, 0.0032, 0.8177], ["O", 0.8035, 0.3876, 0.0754], ["O", 0.6465, 0.5968, 0.498], ["La", 0.9399, 0.287, 0.2301], ["O", 0.1391, 0.5651, 0.3029], ["O", 0.8889, 0.4826, 0.2821], ["O", 0.8837, 0.6676, 0.4888], ["O", 0.4078, 0.7301, 0.248], ["La", 0.7668, 0.5577, 0.6393], ["O", 0.1376, 0.6666, 0.5412], ["O", 0.9247, 0.946, 0.8576], ["O", 0.0742, 0.3467, 0.3617], ["O", 0.4516, 0.3676, 0.8585], ["Sc", 0.4404, 0.2659, 0.0016], ["O", 0.09, 0.3775, 0.1228], ["O", 0.5425, 0.955, 0.9216], ["Sc", 0.5062, 0.1771, 0.5081], ["O", 0.6668, 0.5912, 0.8181], ["O", 0.6667, 0.3918, 0.6705], ["O", 0.0246, 0.6431, 0.7673], ["O", 0.328, 0.2571, 0.1306], ["O", 0.4636, 0.6572, 0.0044]]}, "structure_after_r2scan": {"lattice_angstrom": [[11.756, 0.256, 0.055], [0.256, 12.027, -0.239], [0.055, -0.239, 12.404]], "sites_fractional": [["O", 0.3336, 0.8381, 0.9056], ["La", 0.0205, 0.3974, 0.7422], ["La", 0.3023, 0.7916, 0.086], ["O", 0.7409, 0.1745, 0.2122], ["La", 0.2731, 0.105, 0.2469], ["O", 0.8038, 0.7568, 0.7192], ["Sc", 0.5541, 0.9389, 0.5732], ["La", 0.7828, 0.2588, 0.5513], ["O", 0.0136, 0.2526, 0.8661], ["Sc", 0.7479, 0.1405, 0.0515], ["La", 0.513, 0.4556, 0.4866], ["O", 0.9022, 0.4266, 0.5595], ["O", 0.7388, 0.2443, 0.9234], ["O", 0.2976, 0.6255, 0.769], ["O", 0.7186, 0.7716, 0.9366], ["La", 0.3281, 0.2817, 0.7218], ["O", 0.1649, 0.6864, 0.9803], ["O", 0.1384, 0.0468, 0.9318], ["La", 0.2565, 0.9904, 0.543], ["O", 0.5423, 0.3875, 0.0847], ["O", 0.5679, 0.8857, 0.72], ["La", 0.7387, 0.0415, 0.3511], ["O", 0.3552, 0.5742, 0.5239], ["O", 0.0498, 0.9375, 0.5294], ["O", 0.4182, 0.8643, 0.5026], ["O", 0.1992, 0.382, 0.848], ["O", 0.4465, 0.4354, 0.3037], ["O", 0.8564, 0.4433, 0.8592], ["O", 0.8547, 0.889, 0.2865], ["La", 0.1717, 0.2354, 0.9807], ["La", 0.0743, 0.6473, 0.1486], ["La", 0.4963, 0.5643, 0.1651], ["O", 0.6552, 0.0871, 0.5375], ["O", 0.4598, 0.1107, 0.3496], ["O", 0.4339, 0.0699, 0.6173], ["O", 0.362, 0.1718, 0.89], ["La", 0.4689, 0.8962, 0.3209], ["O", 0.0926, 0.8353, 0.1571], ["La", 0.5546, 0.2689, 0.2388], ["Sc", 0.8836, 0.3132, 0.9635], ["O", 0.1887, 0.165, 0.6562], ["O", 0.8915, 0.6504, 0.0622], ["O", 0.2793, 0.5411, 0.1186], ["La", 0.3017, 0.5256, 0.9284], ["La", 0.7617, 0.8195, 0.1139], ["O", 0.6181, 0.9355, 0.1906], ["Sc", 0.2312, 0.5659, 0.6299], ["La", 0.8595, 0.6392, 0.8694], ["La", 0.0456, 0.9568, 0.3416], ["O", 0.9421, 0.2108, 0.6496], ["La", 0.0776, 0.2455, 0.5071], ["La", 0.6444, 0.3995, 0.8321], ["O", 0.6166, 0.2806, 0.4208], ["La", 0.9788, 0.7888, 0.6277], ["O", 0.2197, 0.9299, 0.7194], ["O", 0.7975, 0.9806, 0.0126], ["La", 0.0095, 0.9865, 0.0432], ["Sc", 0.5228, 0.9976, 0.0727], ["O", 0.1636, 0.4169, 0.6057], ["O", 0.3766, 0.9652, 0.1443], ["O", 0.9038, 0.1537, 0.3983], ["O", 0.427, 0.3079, 0.5672], ["La", 0.2829, 0.7096, 0.4112], ["La", 0.0478, 0.0767, 0.7554], ["O", 0.185, 0.1184, 0.4107], ["O", 0.566, 0.1526, 0.0602], ["La", 0.2393, 0.4119, 0.2408], ["O", 0.6415, 0.8814, 0.4291], ["La", 0.0178, 0.5349, 0.4391], ["La", 0.5294, 0.7336, 0.8578], ["Sc", 0.818, 0.5433, 0.1578], ["La", 0.1702, 0.7784, 0.8215], ["La", 0.7507, 0.7189, 0.3773], ["La", 0.7462, 0.9154, 0.8249], ["O", 0.9199, 0.1701, 0.0523], ["O", 0.2463, 0.9044, 0.35], ["O", 0.0814, 0.0865, 0.1965], ["O", 0.6829, 0.6458, 0.1985], ["La", 0.3873, 0.9934, 0.8114], ["O", 0.8419, 0.3871, 0.1123], ["O", 0.6529, 0.5943, 0.4778], ["La", 0.9508, 0.2574, 0.2267], ["O", 0.1597, 0.5953, 0.3151], ["O", 0.9093, 0.5826, 0.2817], ["O", 0.8824, 0.6785, 0.5053], ["O", 0.4056, 0.7276, 0.2502], ["La", 0.7607, 0.5712, 0.6238], ["O", 0.1378, 0.6754, 0.5465], ["O", 0.9616, 0.9086, 0.8088], ["O", 0.0789, 0.3584, 0.3547], ["O", 0.4507, 0.3779, 0.868], ["Sc", 0.4566, 0.2695, 0.9989], ["O", 0.101, 0.3452, 0.1221], ["O", 0.5456, 0.9312, 0.931], ["Sc", 0.5071, 0.1739, 0.4996], ["O", 0.6594, 0.5847, 0.8044], ["O", 0.6662, 0.395, 0.6452], ["O", 0.0217, 0.6215, 0.7514], ["O", 0.3426, 0.2532, 0.1274], ["O", 0.4499, 0.6554, 0.0043]]}, "run_times": ["r²SCAN and HSE06 on the channel in our DFT code, 2 runs (3 to 12 atoms): 8 to 30 s each on 16 vCPUs (AMD EPYC, Intel Xeon).", "melt, quench and vibrations of the glass with PET-MAD, 6 runs (100 atoms): 1,864 to 2,225 s each on 4 vCPUs (AMD EPYC).", "r²SCAN relaxation of the glass in our DFT code, 6 runs (100 atoms): 293 to 573 s each on 16 vCPUs (AMD EPYC, Intel Xeon).", "levels of the glass in our DFT code, once with HSE06 and twice with dielectric-dependent PBE0, 6 runs (100 atoms): 297 to 589 s each on 16 vCPUs (AMD EPYC, Intel Xeon).", "melt and quench of the film with PET-MAD, 16 runs (112 atoms): 805 to 1,923 s each on 4 vCPUs (AMD EPYC, Intel Xeon).", "relaxation of the sheet on the film with PET-MAD and D3, 16 runs (148 atoms): 328 to 541 s each on 4 vCPUs (AMD EPYC).", "r²SCAN+rVV10 relaxation of the stack in our DFT code, 15 runs (148 atoms): 87 to 281 s each on 16 vCPUs (AMD EPYC, Intel Xeon).", "r²SCAN+rVV10 relaxation of the stack in our DFT code, with no result as it stopped with an error, 2 runs: 368 to 501 s each on 16 vCPUs (AMD EPYC, Intel Xeon)."]}